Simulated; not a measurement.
{"title": "On SnF₄(001), one Sn atom takes 1 Br in exchange for the surface's halide", "sort": "ligand exchange", "process": "A model of a step in thermal atomic layer etching. Materials and reagents are varied systematically, so this pair needn't be a known or workable etch.", "surface": "SnF₄(001). The reacting atom is one of the top Sn atoms, chosen for its low coordination. It starts with 6 F as neighbours, of which 2 F are terminal.", "notation": "Each energy is that of its equation's right side less the left, so it's negative where energy is released. What isn't in square brackets is a gas.", "series": [{"series": "On fluorides and fluorinated surfaces, a metal atom takes 1 Br in exchange for the surface's halide", "what_changes": "the surface", "here": "SnF₄(001)"}, {"series": "On SnF₄(001), one Sn atom takes 1 of an anionic ligand in exchange for the surface's halide", "what_changes": "the ligand", "here": "Br"}, {"series": "On SnF₄(001), one Sn atom takes one Br after another", "what_changes": "their number", "here": 1}], "method": {"slab": "The slab was cut from the crystal, at r²SCAN+rVV10's lattice, as a stoichiometric and nonpolar one whose ending the learned potential PET-MAD chose. Both its sides were relaxed in r²SCAN+rVV10 before its lowest atoms were held. For this record DFT relaxed all but the 40 held atoms of the slab's 150 (Sn₃₀F₁₂₀), in a periodic cell of 12.84 by 12.84 Å at 90° (1.65 nm²) that is 30 Å high.", "dft": "Plane-wave PAW DFT in our DFT code, with a cutoff of 570 eV (around which the plane waves fade out), the Γ point alone, Gaussian smearing of 0.02 eV and a dipole correction. Each gas is one molecule in a box, at the same cutoff. Structures were converged on r²SCAN+rVV10's own forces, to 0.03 eV/Å unless a doubt says otherwise, by our optimiser, in which a learned potential only chooses the next point. Each energy is then a single point with a search for lower electronic states, magnetic ones included. The values in HSE06-D3(BJ), rev-vdW-DF2, RPBE and ωB97M-V are such single points on r²SCAN+rVV10's structures, and not those methods' own minima or saddles. RPBE has no dispersion term, so can put a state that dispersion binds, as it does a large adsorbed molecule, far too high.", "search": "Each changed surface was searched with the potential PET-MAD-S 1.6, learned from r²SCAN without spin, with D3(BJ) added, in 144 to 480 relaxations from random starts, short hot dynamics, ligands placed anew and hops of anions. Only forms in which every ligand is whole and bonded to the reacting atom, and no other metal atom has moved by over 1.6 Å, were counted. Those counts include a deeper search, from new starts and with more moves of anions, for the surface without its Sn atom and 4 F. The vacancy was also searched without the limit on moves, which gained 0.1 eV at most. Molecules' shapes and spins were searched with the learned potential OrbMol-v2. DFT relaxed the lowest one or few of each, and its own lowest is given. A lower form may exist.", "crystal": "The bulk crystal is SnF₄ in the space group I4/mmm, relaxed in r²SCAN+rVV10, with a 6×6×7 mesh of k-points."}, "known_errors": ["This sort missed our check against the temperatures at which chlorosilanes and TiCl₄ begin to etch fluoride powders, which tests only an order. Over 17 cases, the energy of an atom's whole removal from one flat face in r²SCAN+rVV10 put 28 of 38 like pairs (74%) in the measured order, where the mark was 75% and chance gives 50%. Those cases rest on seven slabs, and no other ligand or sort of surface was tested.", "A search with twice the effort and another seed led DFT to a form of one of the changed surfaces over 0.1 eV lower in 11 of 46 repeated cases (by up to 1.33 eV). Those repeats were made without any deeper search. On halides, slabs with 1.5 to 2.1 times the atoms changed 12 cases' energies by 0.076 eV on average (2.1% of their mean size), and by at most 0.22. VASP, on the same structures and where it found the same total moments, changed 26 cases' energies by 0.035 eV on average (1.3% of their mean size), and by at most 0.18. A finer k-mesh changed 24 cases' energies by 0.007 eV on average (0.2% of their mean size), and by at most 0.08.", "With two or more ligands on the atom, one search alone can miss a far lower form. ", "Molecules and crystals passed our check of the changes between like cases, against measured or tabulated enthalpies, which include the vibrations that these energies lack. r²SCAN+rVV10's mean errors, with their shares of the enthalpies' mean size, were 0.17 eV (5%) for 19 sublimations of halides, 0.10 eV (9%) for 13 gaseous dimers and adducts, 0.31 eV (33%) for 9 gas reactions that each exchange two to four F for Cl (half of it from InF₃ alone) and 0.33 eV (35%) for 4 reactions that form gaseous acetylacetonates. In the first two groups its values mostly lie above the enthalpies. On r²SCAN+rVV10's structures the four shares were 4, 8, 50 and 52% in HSE06-D3(BJ); 11, 10, 39 and 46% in rev-vdW-DF2; 43, 42, 41 and 53% in RPBE; 4, 5, 35 and 24% in ωB97M-V.", "Energies are electronic ones, extrapolated to no smearing, with no zero-point, thermal or entropy terms and no spin–orbit coupling. They hold for this slab and coverage, and the slab's size wasn't varied for this case.", "These are differences between minima. No barrier was calculated, nor any decomposition of the ligands, and each gas is the one written molecule, though some would condense or form larger ones."], "values": [{"quantity": "energy to take up the last ligand from its acid", "definition": "[the starting surface] + HBr → [the surface with 1 Br on its Sn atom and 1 F fewer] + HF", "eV": {"r²SCAN+rVV10": -0.48, "HSE06-D3(BJ)": -0.65, "rev-vdW-DF2": -0.53, "RPBE": -0.37, "ωB97M-V": -0.56}, "agreement": "The 4 methods with dispersion agree on the sign, and span 0.17 eV, or 35% of r²SCAN+rVV10's value. RPBE, without dispersion, has the same sign as r²SCAN+rVV10."}, {"quantity": "energy for the atom to leave with its ligands", "definition": "[the surface with 1 Br on its Sn atom and 1 F fewer] → [the surface without its Sn atom and 4 F] + SnF₃Br", "eV": {"r²SCAN+rVV10": 4.43, "HSE06-D3(BJ)": 3.99, "rev-vdW-DF2": 3.19, "RPBE": 1.24, "ωB97M-V": 4.22}, "agreement": "The 4 methods with dispersion agree on the sign, and span 1.24 eV, or 28% of r²SCAN+rVV10's value. RPBE, without dispersion, has the same sign as r²SCAN+rVV10."}, {"quantity": "energy for the atom to leave as its plain halide", "definition": "[the starting surface] → [the surface without its Sn atom and 4 F] + SnF₄", "eV": {"r²SCAN+rVV10": 4.56, "HSE06-D3(BJ)": 4.04, "rev-vdW-DF2": 3.28, "RPBE": 1.47, "ωB97M-V": 4.3}, "agreement": "The 4 methods with dispersion agree on the sign, and span 1.28 eV, or 28% of r²SCAN+rVV10's value. RPBE, without dispersion, has the same sign as r²SCAN+rVV10."}, {"quantity": "energy of the whole removal from this site", "definition": "[the starting surface] + HBr → [the surface without its Sn atom and 4 F] + SnF₃Br + HF", "eV": {"r²SCAN+rVV10": 3.95, "HSE06-D3(BJ)": 3.33, "rev-vdW-DF2": 2.66, "RPBE": 0.88, "ωB97M-V": 3.66}, "agreement": "The 4 methods with dispersion agree on the sign, and span 1.29 eV, or 33% of r²SCAN+rVV10's value. RPBE, without dispersion, has the same sign as r²SCAN+rVV10."}, {"quantity": "energy of the whole removal from the bulk crystal", "definition": "[one Sn atom's share of the bulk crystal] + HBr → SnF₃Br + HF", "eV": {"r²SCAN+rVV10": 1.52, "HSE06-D3(BJ)": 1.03, "rev-vdW-DF2": 0.85, "RPBE": -0.3, "ωB97M-V": 1.33}, "agreement": "The 4 methods with dispersion agree on the sign, and span 0.67 eV, or 44% of r²SCAN+rVV10's value. RPBE, without dispersion, has the opposite sign to r²SCAN+rVV10."}, {"quantity": "energy to take up the last ligand from another reagent", "definition": "[the starting surface] + SiBr₄ → [the surface with 1 Br on its Sn atom and 1 F fewer] + SiFBr₃", "eV": {"r²SCAN+rVV10": -1.03, "HSE06-D3(BJ)": -1.06, "rev-vdW-DF2": -1.01, "RPBE": -0.82, "ωB97M-V": -1.09}, "agreement": "The 4 methods with dispersion agree on the sign, and span 0.08 eV, or 8% of r²SCAN+rVV10's value. RPBE, without dispersion, has the same sign as r²SCAN+rVV10."}, {"quantity": "energy of the whole removal from this site by that reagent", "definition": "[the starting surface] + SiBr₄ → [the surface without its Sn atom and 4 F] + SnF₃Br + SiFBr₃", "eV": {"r²SCAN+rVV10": 3.4, "HSE06-D3(BJ)": 2.93, "rev-vdW-DF2": 2.18, "RPBE": 0.42, "ωB97M-V": 3.13}, "agreement": "The 4 methods with dispersion agree on the sign, and span 1.22 eV, or 36% of r²SCAN+rVV10's value. RPBE, without dispersion, has the same sign as r²SCAN+rVV10."}], "states": {"about": "All of these are r²SCAN+rVV10's, unless a key names another method. An atom's number is its place in the cell, and a bonded neighbour is any atom within about 1.3 times the sum of the covalent radii. A slab's gap and edges are those of the whole thin slab at its k-points, surface states and underside included, so they aren't the material's own. Where a molecule has no bound empty level, its LUMO is a state of its box. The dipole is the whole cell's, and is positive where its positive end is on top. Numbers differ from state to state. Positions are those of the reacting atom, its ligands and their bonded neighbours, or of the atoms around a vacancy, with the vacuum along +z.", "each": [{"state": "the starting surface", "formula": "Sn₃₀F₁₂₀", "bonded_neighbours_Å": {"Sn13": "F79 1.87, F80 1.89, F78 2.03, F83 2.03, F117 2.03, F92 2.03"}, "bonds_that_tie_it_to_the_surface_Å": {"Sn13": [2.03, 2.03, 2.03, 2.03]}, "bader_charges_e": {"Sn13": 2.87}, "gap_eV": {"r²SCAN+rVV10": 4.47, "HSE06-D3(BJ)": 5.94}, "band_edges_from_the_vacuum_eV": {"r²SCAN+rVV10": {"highest_filled": -11.32, "lowest_empty": -6.85}, "HSE06-D3(BJ)": {"highest_filled": -12.55, "lowest_empty": -6.61}}, "dipole_e_Å": 0.0, "positions_Å": "Sn13 6.42 0.00 15.54; F78 7.06 1.93 15.56; F79 6.42 0.00 17.41; F80 6.42 0.00 13.65; F83 8.35 -0.64 15.56; F92 5.78 -1.93 15.56; F117 4.49 0.64 15.56"}, {"state": "the surface with 1 Br on its Sn atom and 1 F fewer", "formula": "Sn₃₀BrF₁₁₉", "bonded_neighbours_Å": {"Sn13": "F79 1.89, F91 2.05, F82 2.05, F116 2.05, F78 2.05, Br150 2.41"}, "bonds_that_tie_it_to_the_surface_Å": {"Sn13": [2.05, 2.05, 2.05, 2.05]}, "ligands'_bonds_to_metal_atoms_Å": ["Br: Br150–Sn13 2.41"], "rise_from_its_starting_place_Å": 0.1, "bader_charges_e": {"Sn13": 2.61, "Br150": -0.35}, "gap_eV": {"r²SCAN+rVV10": 2.68, "HSE06-D3(BJ)": 3.56}, "band_edges_from_the_vacuum_eV": {"r²SCAN+rVV10": {"highest_filled": -9.21, "lowest_empty": -6.53}, "HSE06-D3(BJ)": {"highest_filled": -9.83, "lowest_empty": -6.27}}, "dipole_e_Å": 0.3, "positions_Å": "Sn13 6.42 0.00 15.64; F78 7.07 1.94 15.53; F79 6.42 0.00 13.74; F82 8.37 -0.65 15.53; F91 5.78 -1.95 15.53; F116 4.48 0.65 15.53; Br150 6.42 0.00 18.05"}, {"state": "HBr", "formula": "HBr", "bonded_neighbours_Å": {"H1": "Br2 1.42"}, "bader_charges_e": {"H1": 0.13, "Br2": -0.13}}, {"state": "HF", "formula": "HF", "bonded_neighbours_Å": {"H1": "F2 0.92"}, "bader_charges_e": {"H1": 0.72, "F2": -0.72}}, {"state": "the surface without its Sn atom and 4 F", "formula": "Sn₂₉F₁₁₆", "other_starts_relaxed_by_dft_lie_higher_by_eV": [0.0, 0.07, 0.16], "bonded_neighbours_Å": {"F82": "Sn4 1.90", "F78": "Sn21 1.90", "F77": "Sn10 1.86", "F79": "Sn20 1.90", "Sn21": "F113 1.88, F78 1.90, F114 1.92, F123 2.08, F112 2.10, F143 2.13", "Sn15": "F92 1.86, F93 1.88, F102 2.00, F124 2.01, F91 2.04", "Sn10": "F77 1.86, F70 1.88, F67 2.00, F68 2.01, F69 2.04", "Sn20": "F105 1.89, F79 1.90, F111 2.02, F75 2.03, F99 2.04, F110 2.04"}, "gap_eV": {"r²SCAN+rVV10": 3.42, "HSE06-D3(BJ)": 4.88}, "dipole_e_Å": 0.05, "positions_Å": "Sn10 7.72 16.62 15.20; Sn15 5.11 9.08 15.18; Sn20 5.14 15.41 11.73; Sn21 2.71 14.12 15.61; F77 7.22 15.30 16.40; F78 4.50 13.52 15.63; F79 5.30 15.49 13.62; F82 8.34 12.18 15.63"}, {"state": "SnF₃Br", "formula": "SnBrF₃", "bonded_neighbours_Å": {"Sn1": "F2 1.89, F4 1.89, F3 1.89, Br5 2.41"}, "bader_charges_e": {"Sn1": 2.46, "F2": -0.69, "F3": -0.69, "F4": -0.69, "Br5": -0.4}, "homo_lumo_gap_eV": {"r²SCAN+rVV10": 4.71, "HSE06-D3(BJ)": 5.63}, "positions_Å": "Sn1 7.98 8.14 7.85; F2 6.51 8.45 6.70; F3 8.25 9.75 8.81; F4 9.49 7.93 6.73; Br5 7.64 6.25 9.30"}, {"state": "SnF₄", "formula": "SnF₄", "bonded_neighbours_Å": {"Sn1": "F5 1.88, F4 1.88, F2 1.88, F3 1.88"}, "bader_charges_e": {"Sn1": 2.72, "F5": -0.68}}, {"state": "SiBr₄", "formula": "SiBr₄", "bonded_neighbours_Å": {"Si1": "Br4 2.19, Br3 2.19, Br5 2.19, Br2 2.19"}, "bader_charges_e": {"Si1": 2.72, "Br5": -0.68}}, {"state": "SiFBr₃", "formula": "SiBr₃F", "bonded_neighbours_Å": {"Si1": "F2 1.58, Br3 2.18, Br4 2.18, Br5 2.18"}, "bader_charges_e": {"Si1": 2.94, "F2": -0.86, "Br5": -0.69}}]}, "run_times": ["r²SCAN+rVV10 relaxation in our DFT code, with the learned potential PET-MAD choosing the steps, 11 runs (145 to 150 atoms): 55 to 123 s each on 16 vCPUs (AMD EPYC).", "r²SCAN+rVV10 single point in our DFT code, with a search for lower electronic states, 11 runs (145 to 150 atoms): 74 to 197 s each on 16 vCPUs (AMD EPYC, AMD EPYC 9755, Intel Xeon).", "search for low forms with the learned potential PET-MAD and D3(BJ), 5 runs (145 to 150 atoms): 1,946 to 8,498 s each on 16 vCPUs (AMD EPYC, Intel Xeon).", "search for low forms with the learned potential PET-MAD and D3(BJ) (150 atoms): 3,029 s on 32 vCPUs (AMD EPYC).", "rev-vdW-DF2 single point in our DFT code, with a search for lower electronic states, 4 runs (145 to 150 atoms): 54 to 150 s each on 16 vCPUs (AMD EPYC, AMD EPYC 9755).", "RPBE single point in our DFT code, with a search for lower electronic states, 4 runs (145 to 150 atoms): 41 to 105 s each on 16 vCPUs (AMD EPYC, AMD EPYC 9755).", "HSE06-D3(BJ) single point in our DFT code, with a search for lower electronic states, 2 runs (145 to 150 atoms): 19 to 20 s each on one H200.", "ωB97M-V single point in our DFT code, with a search for lower electronic states, 2 runs (145 to 150 atoms): 34 to 40 s each on one H200.", "HSE06-D3(BJ) single point in our DFT code, with a search for lower electronic states (150 atoms): 18 s on one H100.", "ωB97M-V single point in our DFT code, with a search for lower electronic states (150 atoms): 46 s on one H100.", "search for a molecule's low forms with the learned potential OrbMol-v2, 6 runs (2 to 5 atoms): 9 to 21 s each on 8 vCPUs (AMD EPYC, Intel Xeon).", "r²SCAN+rVV10 relaxation of a molecule in our DFT code, with the learned potential OrbMol-v2 choosing the steps, 6 runs (2 to 5 atoms): 12 to 21 s each on 16 vCPUs (AMD EPYC).", "r²SCAN+rVV10 single point of a molecule in our DFT code, with a search for lower electronic states, 6 runs (2 to 5 atoms): 32 to 53 s each on 8 vCPUs (AMD EPYC, AMD EPYC 9755).", "rev-vdW-DF2 single point of a molecule in our DFT code, with a search for lower electronic states, 6 runs (2 to 5 atoms): 18 to 46 s each on 8 vCPUs (AMD EPYC, AMD EPYC 9755).", "RPBE single point of a molecule in our DFT code, with a search for lower electronic states, 6 runs (2 to 5 atoms): 9 to 20 s each on 8 vCPUs (AMD EPYC, AMD EPYC 9755).", "HSE06-D3(BJ) single point of a molecule in our DFT code, with a search for lower electronic states, 2 runs (2 atoms): 19 to 21 s each on 8 vCPUs (AMD EPYC).", "ωB97M-V single point of a molecule in our DFT code, with a search for lower electronic states, 2 runs (2 atoms): 59 to 66 s each on 8 vCPUs (AMD EPYC).", "HSE06-D3(BJ) single point of a molecule in our DFT code, with a search for lower electronic states (5 atoms): 9 s on one H100.", "ωB97M-V single point of a molecule in our DFT code, with a search for lower electronic states, 2 runs (5 atoms): 15 to 17 s each on one H100.", "HSE06-D3(BJ) single point of a molecule in our DFT code, with a search for lower electronic states, 3 runs (5 atoms): 10 to 11 s each on one H200.", "ωB97M-V single point of a molecule in our DFT code, with a search for lower electronic states, 2 runs (5 atoms): 13 to 17 s each on one H200.", "HSE06-D3(BJ) single point in our DFT code, with a search for lower electronic states (145 atoms): 587 s on 16 vCPUs (Intel Xeon 6975P-C).", "ωB97M-V single point in our DFT code, with a search for lower electronic states (145 atoms): 1,337 s on 16 vCPUs (AMD EPYC).", "r²SCAN+rVV10 single point of the bulk crystal in our DFT code, with a search for lower electronic states (5 atoms): 7 s on 16 vCPUs (AMD EPYC).", "rev-vdW-DF2 single point of the bulk crystal in our DFT code, with a search for lower electronic states (5 atoms): 5 s on 16 vCPUs (AMD EPYC).", "RPBE single point of the bulk crystal in our DFT code, with a search for lower electronic states (5 atoms): 6 s on 16 vCPUs (AMD EPYC).", "HSE06-D3(BJ) single point of the bulk crystal in our DFT code, with a search for lower electronic states (5 atoms): 16 s on one H200.", "ωB97M-V single point of the bulk crystal in our DFT code, with a search for lower electronic states (5 atoms): 18 s on one H100."]}